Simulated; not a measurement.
{"formula": "BaV2O6", "space_group": "C222", "property": "phonon spectrum", "method": {"name": "harmonic phonons by finite displacements in r²SCAN", "program": "Our DFT code for the forces and phonopy 4.13 for the interpolation, with our own scripts for the force constants and sums", "known_error": "In our tests of r²SCAN, 11 of 136 crystals with a measured structure had an imaginary mode, and in 7 crystals whose lowest mode was at 20i to 73i cm⁻¹, VASP's lay within 9 cm⁻¹ of it."}, "notes": ["The force constants are from frozen waves at 6 distinct wavevectors, on a superlattice that is at least 15 Å across.", "The LO–TO splitting is from Born charges and ε∞ found by perturbation theory in our DFT code with r²SCAN.", "The optical frequencies at Γ are without the shift of the longitudinal modes.", "The zone's boundary is listed only where a wave doubles the cell.", "The dispersion's lines are in the reciprocal axes of the conventional cell, and run from Γ up to the wave that doubles the primitive cell. A point with * is interpolated, which is least sure for the lowest branches, and can make a real mode imaginary. At ζ = 0 the longitudinal modes have their shift for that direction.", "A negative frequency is an imaginary one.", "Wavevectors q are in the reciprocal axes of the conventional cell. After ≡ comes the shortest equivalent one.", "The remaining notes are on the crystal's structure and ground state.", "In our tests on thirteen oxides of pentavalent V, the gap in r²SCAN was from 13% narrower than the measured one to 30% wider, and more often wider."], "caution": "Some of these results are doubtful; see the notes after them.", "values": {"has_imaginary_modes": true, "most_imaginary_frequency_cm-1": -26, "most_imaginary_at": "q = (0, 0, 1/2)", "highest_frequency_cm-1": 1031, "optical_frequencies_at_gamma_cm-1": [4, 41, 47, 59, 65, 72, 73, 83, 83, 87, 90, 91, 91, 97, 118, 118, 120, 122, 124, 130, 140, 146, 148, 166, 170, 172, 175, 182, 192, 205, 240, 243, 259, 259, 260, 260, 268, 272, 287, 295, 297, 307, 316, 321, 323, 334, 347, 357, 359, 360, 370, 378, 397, 410, 453, 474, 517, 519, 528, 528, 705, 706, 838, 840, 853, 856, 897, 911, 915, 922, 935, 950, 955, 959, 982, 986, 987, 1001], "highest_longitudinal_frequency_at_gamma_cm-1": 1031, "frequencies_at_zone_boundary_cm-1": {"q = (0, 0, 1/2)": [-26, 33, 43, 43, 52, 52, 61, 65, 73, 75, 77, 84, 85, 85, 89, 89, 96, 102, 118, 121, 127, 130, 131, 139, 150, 153, 168, 172, 177, 178, 182, 194, 209, 236, 243, 255, 259, 265, 265, 266, 275, 292, 296, 299, 300, 316, 319, 322, 335, 340, 354, 360, 361, 374, 377, 401, 409, 463, 471, 521, 523, 523, 526, 705, 705, 837, 838, 858, 898, 910, 919, 929, 930, 936, 948, 954, 969, 981, 987, 1000, 1007], "q = (1/2, 1/2, 1/2)": [15, 51, 52, 57, 57, 58, 65, 69, 72, 75, 77, 85, 88, 96, 102, 104, 112, 116, 118, 120, 123, 124, 133, 144, 147, 150, 164, 170, 173, 177, 184, 194, 210, 221, 231, 242, 246, 256, 259, 262, 268, 294, 301, 303, 319, 322, 328, 328, 334, 342, 350, 357, 368, 371, 386, 392, 405, 461, 468, 487, 520, 529, 553, 706, 764, 802, 851, 873, 893, 898, 911, 923, 934, 944, 953, 964, 976, 980, 995, 996, 999], "q = (1/2, 1/2, 0)": [25, 42, 44, 50, 50, 56, 62, 67, 70, 73, 84, 90, 91, 100, 108, 110, 113, 117, 117, 120, 124, 125, 130, 143, 149, 149, 162, 172, 173, 175, 179, 197, 210, 220, 237, 240, 244, 257, 258, 263, 265, 294, 300, 304, 317, 320, 328, 330, 335, 344, 351, 360, 368, 373, 385, 391, 405, 461, 467, 489, 522, 530, 551, 706, 773, 806, 838, 871, 894, 896, 902, 917, 936, 952, 955, 960, 975, 981, 990, 995, 1022], "q = (1, 0, 0) ≡ (0, 1, 0)": [32, 41, 44, 54, 56, 59, 62, 66, 67, 70, 79, 83, 84, 97, 98, 100, 104, 107, 112, 115, 118, 133, 136, 149, 152, 158, 159, 163, 165, 166, 183, 208, 208, 229, 240, 249, 250, 257, 262, 269, 271, 290, 303, 310, 311, 313, 317, 335, 340, 346, 351, 358, 368, 379, 389, 395, 401, 457, 469, 470, 497, 550, 559, 764, 799, 808, 811, 857, 863, 895, 909, 924, 936, 954, 956, 976, 976, 976, 993, 997, 997], "q = (1, 0, 1/2) ≡ (0, 1, 1/2)": [39, 41, 41, 46, 62, 65, 65, 67, 72, 74, 80, 81, 87, 88, 90, 100, 102, 106, 115, 116, 123, 126, 134, 139, 141, 152, 161, 161, 172, 177, 179, 206, 209, 232, 240, 254, 260, 262, 262, 263, 264, 300, 302, 307, 307, 317, 322, 334, 337, 343, 346, 356, 368, 376, 391, 395, 397, 463, 464, 475, 492, 555, 556, 769, 795, 797, 810, 840, 878, 897, 905, 934, 950, 952, 954, 955, 976, 985, 991, 992, 998]}, "dispersion_cm-1": {"(ζ, 0, 0)": {"ζ = 0": [0, 0, 0, 4, 42, 52, 59, 66, 72, 73, 83, 84, 87, 90, 91, 91, 98, 118, 120, 122, 124, 127, 130, 146, 148, 152, 166, 170, 175, 182, 182, 192, 205, 240, 243, 259, 259, 260, 262, 268, 272, 287, 295, 297, 307, 316, 321, 323, 334, 347, 357, 359, 370, 371, 378, 397, 410, 453, 474, 517, 519, 528, 528, 705, 732, 838, 840, 853, 884, 899, 915, 922, 935, 950, 955, 959, 967, 982, 986, 1001, 1031], "ζ = 1/12*": [-6, 6, 13, 17, 45, 53, 60, 66, 72, 74, 82, 83, 86, 89, 90, 94, 100, 116, 121, 121, 125, 127, 130, 146, 148, 150, 167, 170, 176, 182, 182, 192, 205, 240, 243, 256, 258, 259, 262, 268, 271, 289, 294, 300, 307, 316, 321, 324, 334, 347, 357, 359, 370, 370, 378, 398, 409, 453, 474, 513, 523, 525, 531, 705, 732, 836, 839, 856, 885, 899, 914, 922, 935, 950, 955, 959, 967, 982, 987, 1001, 1030], "ζ = 1/2*": [23, 40, 45, 47, 57, 64, 67, 68, 72, 74, 81, 85, 90, 99, 102, 102, 111, 115, 121, 122, 124, 127, 132, 137, 143, 149, 166, 172, 175, 181, 188, 192, 203, 222, 238, 239, 246, 254, 261, 263, 264, 289, 303, 309, 315, 320, 327, 329, 338, 341, 352, 363, 367, 372, 383, 397, 402, 453, 472, 490, 511, 543, 547, 726, 747, 822, 825, 876, 896, 897, 899, 922, 930, 955, 956, 960, 970, 982, 991, 994, 1020], "ζ = 1": [32, 41, 44, 54, 56, 59, 62, 66, 67, 70, 79, 83, 84, 97, 98, 100, 104, 107, 112, 115, 118, 133, 136, 149, 152, 158, 159, 163, 165, 166, 183, 208, 208, 229, 240, 249, 250, 257, 262, 269, 271, 290, 303, 310, 311, 313, 317, 335, 340, 346, 351, 358, 368, 379, 389, 395, 401, 457, 469, 470, 497, 550, 559, 764, 799, 808, 811, 857, 863, 895, 909, 924, 936, 954, 956, 976, 976, 976, 993, 997, 997]}, "(0, ζ, 0)": {"ζ = 0": [0, 0, 0, 31, 41, 47, 62, 65, 72, 74, 83, 83, 87, 90, 91, 97, 102, 118, 119, 120, 122, 124, 129, 140, 146, 156, 166, 172, 173, 175, 182, 192, 205, 240, 245, 259, 259, 260, 260, 268, 272, 287, 295, 298, 307, 316, 323, 326, 334, 347, 359, 361, 362, 370, 378, 397, 410, 453, 474, 517, 525, 528, 528, 706, 799, 839, 840, 853, 856, 897, 911, 922, 935, 939, 955, 959, 977, 986, 987, 1001, 1003], "ζ = 1/6*": [-8, 18, 19, 31, 42, 49, 62, 65, 72, 75, 79, 83, 87, 89, 90, 98, 102, 116, 118, 121, 123, 123, 130, 139, 148, 153, 169, 170, 171, 177, 183, 191, 205, 240, 246, 258, 259, 259, 261, 268, 271, 286, 297, 297, 309, 315, 324, 326, 334, 346, 358, 360, 363, 370, 379, 397, 410, 453, 473, 512, 518, 532, 535, 709, 799, 834, 846, 849, 857, 899, 911, 923, 930, 945, 955, 959, 977, 986, 988, 1001, 1004], "ζ = 1/2*": [27, 31, 34, 43, 54, 62, 63, 63, 73, 76, 76, 80, 84, 88, 89, 102, 106, 108, 114, 118, 121, 130, 133, 136, 148, 156, 163, 167, 168, 178, 189, 196, 203, 238, 246, 252, 257, 258, 261, 267, 269, 287, 297, 303, 313, 314, 326, 329, 337, 343, 355, 359, 366, 373, 384, 394, 408, 456, 468, 495, 503, 543, 550, 729, 801, 822, 829, 856, 857, 899, 917, 917, 928, 954, 957, 960, 977, 981, 991, 998, 1002], "ζ = 1": [32, 41, 44, 54, 56, 59, 62, 66, 67, 70, 79, 83, 84, 97, 98, 100, 104, 107, 112, 115, 118, 133, 136, 149, 152, 158, 159, 163, 165, 166, 183, 208, 208, 229, 240, 249, 250, 257, 262, 269, 271, 290, 303, 310, 311, 313, 317, 335, 340, 346, 351, 358, 368, 379, 389, 395, 401, 457, 469, 470, 497, 550, 559, 764, 799, 808, 811, 857, 863, 895, 909, 924, 936, 954, 956, 976, 976, 976, 993, 997, 997]}, "(0, 0, ζ)": {"ζ = 0": [0, 0, 0, 4, 41, 47, 59, 65, 72, 73, 83, 83, 87, 91, 91, 92, 97, 118, 118, 122, 124, 129, 129, 140, 148, 166, 168, 170, 172, 177, 182, 192, 206, 240, 243, 259, 260, 260, 260, 268, 272, 287, 295, 297, 307, 316, 321, 323, 334, 347, 357, 359, 361, 375, 378, 397, 410, 457, 474, 519, 519, 528, 528, 705, 706, 838, 840, 856, 897, 911, 914, 915, 935, 946, 950, 955, 968, 982, 987, 1001, 1006], "ζ = 1/4*": [-19, 23, 27, 40, 48, 50, 59, 64, 70, 75, 77, 79, 87, 89, 91, 91, 97, 109, 118, 124, 125, 130, 131, 139, 149, 159, 167, 170, 175, 178, 182, 194, 208, 236, 245, 256, 259, 262, 264, 267, 274, 289, 296, 297, 304, 317, 320, 322, 334, 344, 355, 359, 361, 375, 378, 399, 409, 460, 473, 520, 520, 527, 527, 705, 705, 838, 839, 857, 898, 911, 916, 920, 933, 945, 947, 954, 969, 981, 987, 1001, 1007], "ζ = 1/2": [-26, 33, 43, 43, 52, 52, 61, 65, 73, 75, 77, 84, 85, 85, 89, 89, 96, 102, 118, 121, 127, 130, 131, 139, 150, 153, 168, 172, 177, 178, 182, 194, 209, 236, 243, 255, 259, 265, 265, 266, 275, 292, 296, 299, 300, 316, 319, 322, 335, 340, 354, 360, 361, 374, 377, 401, 409, 463, 471, 521, 523, 523, 526, 705, 705, 837, 838, 858, 898, 910, 919, 929, 930, 936, 948, 954, 969, 981, 987, 1000, 1007]}}, "density_of_states": {"bin_width_cm-1": 100, "percent_of_modes": [19, 20, 13, 16, 5, 4, 0, 2, 6, 13, 1], "percent_imaginary": 0.2}, "mean_frequency_cm-1": null, "zero_point_energy_meV_per_atom": null, "vibrational_entropy_J_per_K_mol_atoms": null, "isochoric_heat_capacity_J_per_K_mol_atoms": null}, "structure": {"cell": {"a": 8.479, "b": 12.667, "c": 7.929}, "sites": [["Ba", "2a", 0, 0, 0], ["Ba", "4h", 0, 0.1638, 0.5], ["V", "4k", 0.25, 0.25, 0.9346], ["V", "8l", 0.176, 0.4265, 0.2599], ["O", "4j", 0, 0.5, 0.2464], ["O", "8l", 0.094, 0.2257, 0.8178], ["O", "8l", 0.1671, 0.001, 0.7005], ["O", "8l", 0.1686, 0.3402, 0.4124], ["O", "8l", 0.2244, 0.3668, 0.0615]], "relaxed_in": "r²SCAN", "starting_structure": "a calculated one from the Materials Project"}, "ground_state": {"method": "r²SCAN", "program": "our DFT code", "energy_above_hull_meV_per_atom": 0, "magnetic_order": "none"}, "notes_on_the_results": {"notes": ["There are imaginary modes at 1 of the 6 wavevectors that were calculated. The lowest calculated mode is 26i cm⁻¹ at q = (0, 0, 1/2). It has 65% of its kinetic energy on Ba and 29% on O. Ba moves furthest. So the crystal would distort at 0 K, unless zero-point motion prevents it. Heat can make such a structure stable, which harmonic phonons can't show.", "The sums over the modes don't count as values, since they need every mode to be real. With every imaginary mode, which is 0.2% of all, taken as a real one of the same size, the sums over the zone give a mean frequency of 377 cm⁻¹, a zero-point energy of 70.1 meV per atom, and at 298 K an entropy of 24.1 and a heat capacity of 18.5 J/(K·mol of atoms). The lowest gap in the spectrum runs from 210 to 220 cm⁻¹.", "The remaining notes are on the crystal's structure and ground state.", "Only estimates put some other structures of this formula higher, so one may still be lower. They rest partly on a stored DFT result in our DFT code's r²SCAN+rVV10, shifted by a fit to the scale of our DFT code's r²SCAN, and partly on a structure that a learned potential relaxed, and DFT didn't."]}, "run_times": {"this_property": ["Our DFT code, r²SCAN single point (27 atoms, 4×4×4 k-mesh): 58 s on 4 vCPUs (AMD EPYC).", "Our DFT code, r²SCAN single point, 190 runs: from 15 s (27 atoms, 4×4×4 k-mesh) to 76 s (54 atoms, 32 k-points) on 16 vCPUs, summing to 2.1 h.", "Our DFT code, r²SCAN DFPT permittivity and Born charges with their ground state (27 atoms, 3×3×3 k-mesh, further k-points of its own for the field's response): 12 s on 16 vCPUs (AMD EPYC).", "phonopy, phonon spectrum and thermal properties from given force constants (27 atoms): 12 s on 4 vCPUs (Intel Xeon).", "phonopy, phonon density of states from given force constants (27 atoms): 3 s on 4 vCPUs (Intel Xeon).", "phonopy, phonon dispersion from given force constants (27 atoms): 2 s on 4 vCPUs (Intel Xeon).", "Together these used 33 vCPU-hours."]}}